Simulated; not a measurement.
{"formula": "Mg4Te3S", "space_group": "Pmm2", "property": "Seebeck coefficient against doping and temperature", "of": {"carriers": "electrons"}, "method": {"name": "Boltzmann equation at a constant relaxation time, on HSE06's bands with spin–orbit coupling, as our own script fitted them to its levels and r²SCAN's", "program": "The DFT code and BoltzTraP2 26.3.1", "known_error": "In our only tests with gaps over 1 eV in r²SCAN, on three oxides and TiCoSb, whose gaps reach 2.2 eV, it fell short of all 14 measured coefficients, typically by a third. Our checks add no k-points between the lines that a note describes, so a value can occasionally be off by several times what they show, above all where many bands cross near an edge, as in a supercell."}, "notes": ["Each mass is that of one parabolic band with as many electrons and the same conductivity or Seebeck coefficient.", "The values without an axis are for grains of all orientations side by side.", "While one sign of carrier conducts, the coefficient depends on how the relaxation time changes with energy, and not on its length. The second set of values has scattering in proportion to the density of states, which in doped crystals missed measurements by more, nearly always falling short, and sometimes had the wrong sign.", "Doping only moves the Fermi level in the static crystal's bands, which is crude at 10²¹ per cm³. Phonon drag and polarons are left out, and whether the crystal can be so doped or so heated isn't calculated.", "The remaining notes are on the crystal's structure and ground state.", "The gap in r²SCAN+rVV10 is typically 20 to 30% too narrow, by our tests."], "caution": "Some of these results are doubtful; see the notes after them.", "values": {"net_doping_per_cm3": [1e+18, 1e+19, 1e+20, 1e+21], "seebeck_coefficient_microvolt_per_K": {"300 K": [-320, -141, -39, null], "600 K": [-411, -221, -78, null], "900 K": [-469, -275, -116, null]}, "seebeck_coefficient_with_scattering_by_density_of_states_microvolt_per_K": {"300 K": [-273, -102, -17, null], "600 K": [-359, -171, -37, null], "900 K": [-409, -216, -57, null]}, "seebeck_coefficient_by_axis_microvolt_per_K": {"a": {"300 K": [-320, -141, -40, null], "600 K": [-412, -221, -79, null], "900 K": [-470, -277, -118, null]}, "b": {"300 K": [-320, -142, -39, null], "600 K": [-412, -221, -77, null], "900 K": [-469, -275, -114, null]}, "c": {"300 K": [-320, -141, -39, null], "600 K": [-411, -220, -77, null], "900 K": [-468, -274, -116, null]}}, "conductivity_over_relaxation_time_1e18_per_ohm_m_s": {"300 K": [0.11, 1.0, 8.5, null], "600 K": [0.099, 0.97, 8.3, null], "900 K": [0.092, 0.91, 8.0, null]}, "conductivity_over_relaxation_time_by_axis_1e18_per_ohm_m_s": {"a": {"300 K": [0.099, 0.96, 8.0, null], "600 K": [0.092, 0.91, 7.9, null], "900 K": [0.087, 0.86, 7.6, null]}, "b": {"300 K": [0.1, 1.0, 8.5, null], "600 K": [0.097, 0.96, 8.3, null], "900 K": [0.091, 0.9, 7.9, null]}, "c": {"300 K": [0.11, 1.1, 9.0, null], "600 K": [0.11, 1.0, 8.8, null], "900 K": [0.099, 0.97, 8.5, null]}}, "fermi_level_above_the_conduction_band_bottom_eV": {"300 K": [-0.03, 0.05, 0.27, null], "600 K": [-0.12, 0.02, 0.26, null], "900 K": [-0.23, -0.04, 0.24, null]}, "conductivity_mass_in_electron_masses": {"300 K": [0.27, 0.28, 0.33, null], "600 K": [0.29, 0.29, 0.34, null], "900 K": [0.31, 0.31, 0.35, null]}, "seebeck_mass_in_electron_masses": {"300 K": [0.26, 0.26, 0.28, null], "600 K": [0.26, 0.27, 0.29, null], "900 K": [0.28, 0.28, 0.31, null]}, "highest_power_factor_over_relaxation_time_1e10_W_per_m_K2_s": {"300 K": 2.0, "600 K": 5.9, "900 K": 13}, "doping_at_that_power_factor_per_cm3": {"300 K": 1e+19, "600 K": 3e+20, "900 K": 4e+20}, "seebeck_coefficient_at_that_power_factor_microvolt_per_K": {"300 K": -134, "600 K": -51, "900 K": -75}, "with_a_coefficient_of_at_least_100_microvolt_per_K": {"highest_power_factor_over_relaxation_time_1e10_W_per_m_K2_s": {"600 K": 5.6, "900 K": 11}, "doping_at_that_power_factor_per_cm3": {"600 K": 3e+19, "900 K": 1e+20}, "seebeck_coefficient_at_that_power_factor_microvolt_per_K": {"600 K": -133, "900 K": -101}}, "gap_of_these_bands_eV": 2.56}, "structure": {"cell": {"a": 4.413, "b": 8.891, "c": 6.171}, "sites": [["Mg", "1a", 0, 0, 0], ["Mg", "1b", 0, 0.5, 0.0623], ["Mg", "2h", 0.5, 0.2737, 0.4969], ["Te", "1c", 0.5, 0, 0.2703], ["Te", "2g", 0, 0.2645, 0.7666], ["S", "1d", 0.5, 0.5, 0.2635]], "relaxed_in": "r²SCAN+rVV10", "starting_structure": "a calculated one from the Materials Project"}, "ground_state": {"method": "r²SCAN+rVV10", "program": "dft", "energy_above_hull_meV_per_atom": 44, "magnetic_order": "none"}, "notes_on_the_results": {"notes": ["The bands are r²SCAN's, corrected by a fit to HSE06's own levels at 50 k-points. Near the edges the fit misses a point that is left out of it by about 1 meV, on average.", "The bands have a gap of 2.56 eV, against a gap of 2.30 eV in r²SCAN with spin–orbit coupling.", "Within 0.3 eV of their bottom, the conduction bands have minima at Γ (one valley).", "The sums count the calculated bands' states within 1.2 eV of the band edges, with BoltzTraP2's limit on the Fermi function's argument (fd._FD_XMAX) set to 60. For the second set, our script finds the mean squared velocity at each energy in bins of 0.005 meV, on up to eight randomly shifted k-meshes.", "BoltzTraP2 interpolated the bands from 449 k-points that symmetry leaves distinct, and misses further points near the edges by about 1 meV. The crystal's lattice planes lie up to 8.9 Å apart, so each k-point near a band edge was put on a line of 12 across the zone, at right angles to those planes. As a check, the sums were repeated with lines of half as many, and with a Fourier series that is smoother from one line to the next, each time with other random shifts. That changes the given tables of Seebeck coefficients and conductivities by 1% or less, with a coefficient's size taken as at least 86 μV/K and at most 500.", "A null Seebeck coefficient at one doping is where the Fermi level would lie over 0.5 eV beyond the gap, which wasn't calculated.", "The highest power factor is sought among the dopings of 10¹⁷ to 10²¹ per cm³ that give the coefficient the carriers' own sign, and leave the Fermi level within 0.5 eV of the gap. At 600 and 900 K it is still rising at one of those limits. At 600 and 900 K its coefficient is under 100 μV/K in size, so the carriers' own conduction of heat would leave a poor thermoelectric.", "The remaining notes are on the crystal's structure and ground state.", "Another structure of this formula, one from Alexandria in space group Pmn2_1, lies 15 meV per atom below the crystal."]}, "run_times": {"this_property": ["r²SCAN single point, 2 runs (8 atoms): 7 s (36 k-points) and 11 s (144 k-points) on 4 vCPUs (AMD EPYC).", "r²SCAN single point with band energies, 3 runs (8 atoms, 36 k-points): from 6 s (bands at 7 k-points) to 16 s (bands at 79 k-points) on 4 vCPUs (AMD EPYC), summing to 31 s.", "r²SCAN+SOC single point with band energies, 4 runs (8 atoms, 36 k-points): from 10 s (bands at 14 k-points) to 46 s (bands at 85 k-points) on 16 vCPUs (Intel Xeon), summing to 1.7 min.", "r²SCAN+SOC single point with band energies (8 atoms, 36 k-points, bands at 9 k-points): 28 s on 4 vCPUs (Intel Xeon).", "Gaussian-process model of a hybrid's correction to the bands, 3 runs: 2 to 3 s each on 4 vCPUs (AMD EPYC), summing to 7 s.", "HSE06+SOC single point with band energies, 2 runs (8 atoms, 16 k-points, light settings): 87 s (bands at 18 k-points) and 3.2 min (bands at 23 k-points) on 16 vCPUs (Intel Xeon).", "r²SCAN+SOC single point with band energies, 2 runs (8 atoms, 36 k-points): 78 s (bands at 127 k-points) and 80 s (bands at 128 k-points) on 16 vCPUs (Intel Xeon).", "BoltzTraP2, band interpolation and Boltzmann transport, 3 runs (8 atoms, 16 bands): from 23 s (449 irreducible k-points) to 35 s (321 irreducible k-points) on 4 vCPUs (AMD EPYC), summing to 92 s.", "BoltzTraP2, band interpolation and search for valleys (8 atoms, 16 bands, 200 irreducible k-points): 9 s on 4 vCPUs (AMD EPYC).", "Together these used 2.6 vCPU-hours."]}}